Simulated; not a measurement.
{"formula": "SrRhIr", "space_group": "Imma", "property": "optical response and colour of a metal", "method": {"name": "r²SCAN", "program": "dft", "known_error": "In our tests on 21 metals, its reflectance near 633 nm missed the measured one by 4 percentage points in the median, but by 19 to 28 in copper, TiN and AuAl₂, and in an earlier test by 38 in VN."}, "notes": ["The spectrum is that of independent particles, without local fields or spin–orbit coupling. The free electrons' damping isn't calculated, but taken as 0.1 eV. The transitions between bands are smeared by 0.1 eV, and their lifetimes, which would smooth peaks and dips, are left out.", "A reflectance is a flat surface's at normal incidence, and the colour is that of its mirror reflection in daylight. They and ε are means over polarisations. The film is free-standing and has that mean ε, and the sunlight is AM1.5G. The sphere is far smaller than the wavelength, and a value for a range is a mean over photon energy.", "The lowest plasmon is taken as the first energy at which ε₁ rises through zero with an ε₂ under 2, or under 5 if that zero is sharp. The strongest peak of energy loss can lie far higher. Over 8 eV ε₁ often grazes zero, so the plasmon can be many eV wide, and another zero could have counted. Its energy hasn't been tested against measurement."], "structure": {"cell": {"a": 5.288, "b": 5.53, "c": 7.788}, "sites": [["Sr", "4e", 0, 0.25, 0.6239], ["Rh", "4a", 0, 0, 0], ["Ir", "4c", 0.25, 0.25, 0.25]], "relaxed_in": "r²SCAN", "starting_structure": "a calculated one from the Alexandria database"}, "values": {"unscreened_plasma_energy_of_free_electrons_eV": 3.98, "least_unscreened_plasma_energy_over_polarisations_eV": 3.6, "polarisation_of_plasmon_and_onset": "along a", "lowest_plasmon_eV": 9.44, "interband_onset_eV": null, "reflectance_percent": {"450 nm": 59, "550 nm": 71, "633 nm": 71, "650 nm": 71}, "permittivity_at_633_nm": {"ε1": -16, "ε2": 25}, "interband_ε2": {"0.5 eV": 66, "0.75 eV": 48, "1 eV": 49, "1.25 eV": 59, "1.5 eV": 47, "2 eV": 24, "3 eV": 9.3, "5 eV": 6.4}, "plasmonic_quality_−ε1/ε2_at_633_nm": 0.64, "colour_CIELAB": {"L*": 87, "a*": -3, "b*": 9, "C*": 9}, "sunlight_absorbed_by_an_opaque_piece_percent": 32, "daylight_through_a_10_nm_film_percent": 21, "width_of_hyperbolic_range_eV": 0.0, "absorption_of_a_small_sphere_in_water_um2_per_um3": {"400 to 700 nm": 17, "700 to 1350 nm": 2.9}, "mean_interband_ε2_from_800_to_2500_nm": 53}, "ground_state": {"method": "r²SCAN", "program": "dft", "energy_above_hull_meV_per_atom": 16, "magnetic_order": "none"}, "notes_on_the_results": {"notes": ["The free electrons' plasma energy is 3.98 eV (4.5 along a, 3.6 along b and 3.7 along c). The plasmon is given for light polarised along a, where the crystal conducts best. That polarisation's ε₁ first rises through zero at 0.83 eV, but with an ε₂ of 52 that is too damped to count as a plasmon. The lowest zero that is sharp, or has little loss, is the plasmon at 9.44 eV.", "Up to 8 eV, the mean ε₂ of the transitions between bands has a local peak of 64 at 1.2 eV. For light polarised along a, the ε₂ of the transitions between bands is already over 1 at 0.3 eV, the lowest energy that is looked at, so no onset is given. A clear window, in which it stays under 1 just above the plasmon, is looked for only where the plasmon lies under 5 eV.", "At 633 nm, depending on the polarisation, it reflects 73% along a, 68% along b and 72% along c, a contrast of 5 points.", "The absorption of a small sphere of it in water has no strong, clear peak between 0.5 and 5 eV, but rises to 83 μm² per μm³ by 5 eV. The sphere's plasmon needs ε₁ near −3.5 and a small ε₂.", "From 4.13 eV to 4.41 eV, ε₁ is negative for one polarisation and positive for another, and that is the widest of several such stretches. But to count as hyperbolic it has to be larger in size than ε₂ in both, and no such range is 0.05 eV wide. Within that stretch it comes nearest at 4.24 eV, where ε is −1.6 + 6.6i along a, 0.31 + 7.0i along b and −1.2 + 6.9i along c."]}, "run_times": {"this_property": ["r²SCAN single point with independent-particle optics (6 atoms, 8×8×8 k-mesh, 64 empty bands): 21 min on 4 vCPUs (AMD EPYC)."]}}